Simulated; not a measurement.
{"formula": "Ti3Nb2In2", "space_group": "C2/m", "property": "electric field gradients and quadrupole couplings", "method": {"name": "r²SCAN", "program": "dft", "known_error": "In our tests on 74 crystals, none a known magnet or with a U, 83 quadrupole couplings lay typically 10% from the measured ones, but small ones can be far off, and in four salts with nearly degenerate d orbitals Fe's Mössbauer splittings were mostly 1.6 to 3 times too large."}, "notes": ["The gradients are for atoms at rest. Vzz is the tensor's principal value of largest size. A coupling is the size of eQVzz/h, for the isotope's tabulated quadrupole moment Q (Stone, IAEA, INDC(NDS)-0833, 2021). A site's number counts its element's sites in the structure's order.", "Spin–orbit coupling is left out, which can move the gradients at and beside In. In our tests it moved some heavy elements' by next to nothing, and Bi's in Bi₂Se₃ by over half.", "The gradients are those of the magnetic state, whose order, uneven filling of the orbitals or slight distortion can give a site a gradient or an asymmetry that the structure's symmetry forbids. Where it makes a site's atoms differ, the largest is given. An NQR line leaves out the hyperfine field of that order, which would split it.", "The remaining notes are on the crystal's structure and ground state.", "r²SCAN can give a metal moments that are too large, or that the real one lacks, and can choose the wrong order."], "caution": "Some of these results are doubtful; see the notes after them.", "structure": {"cell": {"a": 10.157, "b": 3.645, "c": 7.064, "beta": 97.47}, "sites": [["Ti", "2a", 0, 0, 0], ["Ti", "4i", 0.151, 0, 0.4204], ["Nb", "4i", 0.2899, 0, 0.8645], ["In", "4i", 0.4268, 0, 0.2857]], "relaxed_in": "r²SCAN", "starting_structure": "a calculated one from the Alexandria database"}, "values": {"sites": {"Ti1": {"Vzz_1e21_V_per_m2": -5.57, "asymmetry": 0.4, "isotope": "49Ti", "quadrupole_coupling_size_MHz": 33.3, "highest_NQR_line_MHz": 7.01}, "Ti2": {"Vzz_1e21_V_per_m2": -1.95, "asymmetry": 0.42, "isotope": "49Ti", "quadrupole_coupling_size_MHz": 11.6, "highest_NQR_line_MHz": 2.44}, "Nb": {"Vzz_1e21_V_per_m2": 3.61, "asymmetry": 0.06, "isotope": "93Nb", "quadrupole_coupling_size_MHz": 27.9, "highest_NQR_line_MHz": 4.65}, "In": {"Vzz_1e21_V_per_m2": -5.15, "asymmetry": 0.06, "Vzz_axis": "along its bonds to Nb and Ti", "isotope": "115In", "quadrupole_coupling_size_MHz": 96.1, "highest_NQR_line_MHz": 16.0}}}, "ground_state": {"method": "r²SCAN", "program": "dft", "energy_above_hull_meV_per_atom": 51, "magnetic_order": "ferromagnetic"}, "notes_on_the_results": {"notes": ["By Löwdin's projections, In's p orbital along the axis of Vzz holds 0.96 electrons, and the two across it 0.86 each on average. These counts move charge from anions to cations, so they compare only between sites with like neighbours, and to about 0.03 electron. In our tests an imbalance of under 0.2 electron followed the gradient poorly.", "At Ti1, Ti2 and Nb, a coarser mesh of k-points may change the gradient by up to a quarter, or by 0.04 × 10²¹ V/m² where it is small."]}, "run_times": {"this_property": ["r²SCAN single point with electric field gradients, 2 runs (7 atoms, spin-polarised): 64 s (1,620 k-points) and 1.8 min (2,904 k-points) on 16 vCPUs.", "r²SCAN single point (7 atoms, 960 k-points, spin-polarised): 65 s on 16 vCPUs (AMD EPYC).", "Together these used 63 vCPU-minutes."]}}